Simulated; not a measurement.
{"material": "amorphous In₅₈Sn₃₀Ga₁₂ oxide", "family": "amorphous oxide semiconductors", "design": {"base": "In", "second": "Ga", "second_percent": 12, "third": "Sn", "third_percent": 30, "fourth": null, "fourth_percent": 0}, "nominal_atomic_percent": {"Ga": 4.53, "In": 21.89, "O": 62.26, "Sn": 11.32}, "method": "One cell of this glass, which learned potentials quenched from the melt and DFT then relaxed. One cell's values scatter about the glass's. Springs kept the hot anions from pairing. So fast a quench leaves more disorder than a real glass has, and the composition may really crystallise or unmix. VASP then calculated the cells in r²SCAN+rVV10 at one k-point, without spin. A cell counts as relaxed if no force is over 0.15 eV/Å. A learned potential proposes how the ions follow a strain or a field, and directions in which it slides are pinned. That can leave one cell's modulus a fifth too high. The moduli are Voigt's averages, an upper bound. Neighbours are counted within 1.32 times the cation's usual distance to its three nearest anions, and their means are over the cations. The mean bond length averages each kind of bond's median. The formation energy is from the elements' crystals and molecules, whose runs had their own cutoff and k-meshes, with no correction. The electrons' responses are plain r²SCAN's. ε∞ is from our DFT code, by perturbation theory on a 3×3×3 mesh, with the cells as VASP had relaxed them. The ions' part of κ is VASP's, with Born charges from a finite field at one k-point. The spectrum is VASP's, of independent electrons on a 3×3×3 mesh, with the empty bands raised by HSE06's shift. Tauc's line is fitted where α is 30,000 to 200,000 per cm, and no gap is given where it ends well below the cells' lowest transitions. The index is at 633 nm, from our DFT code's ε∞, with that spectrum's dispersion.", "check_against_measurements": {"summary": "Against measurements on dense films and bulk glasses of oxides and oxynitrides, this method's mean error, and its root-mean-square error in a change, were: density 1% low and 5% (45 cases); Young's modulus 18% low and 21% (29 cases); index 1% high and 3% (34 cases); dielectric constant κ 3% low and 37% (76 cases); Tauc gap 13% low and 23% (31 cases, and 1 with no value). Over amorphous materials of all sorts, they were 1% high and 2% for 50 bond lengths, and 1% high and 13% for 53 coordination numbers. No formation energy or thermal conductivity was compared. Those cases had ε∞ from VASP's finite field at one k-point, so the index and κ with our DFT code's ε∞ haven't been compared with measurements.", "properties": {"density": {"bar": "met", "least_change_taken_as_resolved": "12%"}, "Young's modulus": {"bar": "missed, with an error in a change of 21% (23% among films), against a bar of 11% and 64% for predicting no change", "least_change_taken_as_resolved": "26%"}, "refractive index": {"bar": "missed, with an error in a change of 4.1% among films, against a bar of 3.5% and 19% for predicting no change", "least_change_taken_as_resolved": "7%"}, "dielectric constant κ": {"bar": "missed, with an error in a change of 37% (45% among films), against a bar of 15% and 90% for predicting no change", "least_change_taken_as_resolved": "57%"}, "mean bond length": {"bar": "missed, with an error in a change of 2.7% among films, against a bar of 2% and 22% for predicting no change", "least_change_taken_as_resolved": "4%"}, "mean coordination number": {"bar": "missed, with an error in a change of 13% (15% among films), against a bar of 10% and 69% for predicting no change", "least_change_taken_as_resolved": "17%"}}}, "atoms_in_the_cell": {"Ga": 5, "In": 21, "O": 61, "Sn": 11}, "density_g_per_cm3": 6.57, "mean_coordination": 5.541, "mean_bond_length_angstrom": 2.088, "formation_energy_ev_per_atom": -1.785, "static_dielectric_constant": 16.272, "refractive_index": 2.155, "electronic_dielectric_constant": 4.371, "hse06_gap_between_levels_at_gamma_ev": 1.909, "failures": ["It gave no elastic constants. They came out unstable, which this method's noise can cause."], "structure_from_the_learned_potential": {"cubic_cell_side_angstrom": 10.888, "positions_angstrom": {"Ga": [[4.03, 7.996, 9.334], [10.496, 6.232, 3.209], [0.432, 1.458, 2.187], [6.304, 2.263, 5.501], [0.229, 9.555, 3.942]], "In": [[6.303, 9.281, 0.173], [8.441, 10.461, 5.754], [4.946, 6.468, 1.189], [8.14, 7.951, 2.874], [5.81, 3.666, 2.904], [9.339, 3.004, 4.554], [2.945, 2.573, 5.059], [8.468, 0.547, 2.424], [3.464, 10.515, 5.209], [7.927, 5.578, 5.6], [0.847, 4.736, 5.971], [1.402, 6.642, 0.225], [2.788, 0.574, 9.922], [3.027, 6.183, 3.884], [10.822, 2.841, 10.111], [8.178, 5.303, 0.364], [5.656, 3.057, 10.433], [2.906, 9.159, 1.952], [0.281, 1.008, 6.831], [8.654, 0.3, 9.641], [4.911, 5.05, 7.085]], "O": [[6.999, 9.757, 9.093], [1.163, 5.783, 2.283], [5.779, 7.583, 9.667], [1.195, 9.039, 6.893], [7.48, 3.992, 4.289], [0.074, 2.81, 5.814], [2.003, 0.099, 0.962], [5.178, 9.688, 4.072], [7.443, 0.056, 0.724], [10.116, 4.805, 10.406], [3.991, 7.529, 2.745], [6.504, 6.538, 6.982], [2.156, 4.37, 4.289], [0.936, 2.807, 1.0], [4.677, 10.121, 1.226], [4.29, 6.574, 5.543], [4.611, 1.462, 9.48], [1.009, 8.409, 1.222], [9.334, 7.631, 7.536], [9.985, 5.183, 4.677], [2.063, 9.424, 3.923], [9.635, 10.536, 7.632], [5.222, 2.223, 1.449], [6.269, 4.809, 1.113], [10.599, 10.572, 2.351], [7.15, 1.357, 8.633], [0.481, 7.274, 9.331], [9.787, 2.126, 8.461], [3.895, 4.773, 2.32], [7.027, 7.024, 4.372], [7.588, 3.648, 9.893], [4.573, 4.393, 9.156], [6.992, 9.141, 6.573], [8.032, 9.867, 3.715], [8.973, 4.765, 7.29], [10.406, 10.812, 5.086], [10.163, 7.982, 3.725], [3.779, 1.044, 3.74], [6.748, 1.496, 3.566], [9.605, 9.308, 10.13], [1.608, 2.249, 3.31], [4.911, 3.345, 4.801], [1.104, 10.266, 9.387], [8.281, 6.605, 9.623], [4.115, 8.972, 6.468], [9.056, 6.199, 2.048], [1.784, 2.339, 9.157], [10.114, 1.004, 0.147], [5.311, 0.808, 6.348], [2.25, 4.811, 10.773], [3.41, 7.568, 0.135], [6.718, 7.693, 1.378], [3.002, 4.095, 6.874], [0.761, 4.895, 8.062], [4.097, 9.845, 9.081], [8.131, 1.751, 5.96], [9.625, 2.205, 2.706], [6.473, 3.625, 6.899], [1.493, 6.676, 5.335], [2.314, 1.005, 6.311], [3.294, 6.73, 8.208]], "Sn": [[8.062, 3.045, 7.98], [5.549, 0.177, 8.21], [5.283, 0.49, 2.643], [2.582, 7.675, 6.62], [0.24, 10.062, 0.365], [9.975, 5.917, 8.692], [10.738, 8.97, 8.36], [2.573, 4.187, 8.877], [7.351, 7.838, 8.297], [5.67, 8.168, 5.31], [2.07, 3.905, 2.165]]}}, "structure_relaxed_by_dft": {"cubic_cell_side_angstrom": 10.841, "positions_angstrom": {"Ga": [[3.975, 7.954, 9.288], [10.472, 6.217, 3.216], [0.494, 1.403, 2.175], [6.288, 2.278, 5.455], [0.235, 9.513, 3.979]], "In": [[6.23, 9.228, 0.161], [8.4, 10.432, 5.734], [4.916, 6.417, 1.145], [8.114, 7.945, 2.845], [5.795, 3.65, 2.883], [9.339, 2.973, 4.541], [2.939, 2.581, 5.049], [8.458, 0.562, 2.412], [3.492, 10.495, 5.17], [7.917, 5.563, 5.562], [0.853, 4.726, 5.964], [1.346, 6.57, 0.214], [2.756, 0.566, 9.924], [3.015, 6.164, 3.855], [10.743, 2.833, 10.088], [8.16, 5.305, 0.376], [5.664, 3.044, 10.364], [2.879, 9.095, 1.948], [0.314, 1.014, 6.85], [8.584, 0.291, 9.598], [4.889, 5.027, 7.03]], "O": [[6.935, 9.717, 9.044], [1.167, 5.747, 2.262], [5.729, 7.516, 9.615], [1.178, 9.037, 6.857], [7.46, 3.956, 4.284], [0.11, 2.795, 5.812], [1.936, 0.114, 1.005], [5.173, 9.644, 4.007], [7.329, 0.06, 0.776], [10.126, 4.837, 10.406], [4.007, 7.493, 2.722], [6.479, 6.494, 6.936], [2.133, 4.368, 4.264], [0.965, 2.764, 0.975], [4.598, 10.09, 1.174], [4.271, 6.563, 5.504], [4.541, 1.49, 9.419], [0.973, 8.341, 1.23], [9.289, 7.591, 7.476], [9.951, 5.152, 4.666], [2.077, 9.359, 3.935], [9.568, 10.491, 7.617], [5.19, 2.221, 1.415], [6.262, 4.781, 1.098], [10.534, 10.495, 2.368], [7.069, 1.375, 8.646], [0.48, 7.252, 9.271], [9.748, 2.104, 8.429], [3.902, 4.748, 2.301], [7.011, 6.987, 4.325], [7.616, 3.636, 9.861], [4.571, 4.386, 9.109], [6.965, 9.088, 6.529], [7.998, 9.843, 3.709], [8.95, 4.736, 7.254], [10.372, 10.809, 5.087], [10.111, 7.953, 3.761], [3.819, 1.075, 3.713], [6.737, 1.511, 3.542], [9.514, 9.241, 10.103], [1.638, 2.23, 3.305], [4.891, 3.389, 4.788], [1.085, 10.2, 9.379], [8.235, 6.573, 9.57], [4.127, 8.957, 6.451], [9.047, 6.204, 2.029], [1.743, 2.295, 9.1], [10.016, 0.978, 0.163], [5.3, 0.806, 6.297], [2.293, 4.769, 10.747], [3.356, 7.526, 0.139], [6.694, 7.645, 1.355], [2.986, 4.065, 6.84], [0.766, 4.86, 8.055], [4.05, 9.811, 9.055], [8.111, 1.756, 5.964], [9.634, 2.209, 2.683], [6.435, 3.603, 6.889], [1.469, 6.668, 5.309], [2.333, 0.995, 6.296], [3.242, 6.701, 8.148]], "Sn": [[8.033, 3.02, 7.933], [5.483, 0.192, 8.168], [5.294, 0.484, 2.581], [2.573, 7.685, 6.564], [0.194, 9.983, 0.384], [9.932, 5.889, 8.649], [10.67, 8.933, 8.32], [2.574, 4.13, 8.846], [7.302, 7.799, 8.247], [5.655, 8.134, 5.253], [2.084, 3.877, 2.14]]}}, "run_times": ["r²SCAN response to a field in our DFT code, 4 runs (98 to 101 atoms): 27 to 37 s each on one H100."]}